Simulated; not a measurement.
{"subject": "Diffusion of one Sn adatom on Ag(110)", "series": ["Adatoms on Ag(110), in which the adatom changes", "Sn adatoms on metals' fcc (110) faces, in which the substrate's metal changes"], "substrate": "The cell has Ag₈₄ and one adatom, in 11.53 × 12.23 Å at 90°, and is 24.1 Å high. It was cut from the fcc crystal (a = 4.077 Å in r²SCAN+rVV10), with close-packed rows along x, and its lowest 36 atoms are held. The clean slab was relaxed in each semilocal method, also from one random shake, which found nothing lower by over 0.02 eV. No other reconstruction was tried, whatever the real face does.", "method": {"r²SCAN+rVV10": "Plane-wave PAW in the DFT code, with a cutoff of 450 eV (the middle of a smooth one), 3 × 3 k-points centred on Γ, Gaussian smearing of 0.15 eV extrapolated to zero, and a dipole correction. Sites and saddles were run without spin, unless a test of each found a lower magnetic state. Each site and saddle is converged to 0.03 eV/Å on DFT's own forces, and each saddle's DFT curvature along its path is negative or nearly zero, unless a doubt says otherwise. Forces had an SCF tolerance of 1e-6 eV an atom, which is looser than the default. Each energy had the default, and the program's search for lower electronic states.", "PBEsol": "Converged in the same way at its own lattice constant (-0.6%), with a cutoff of 420 eV. Its points began at r²SCAN+rVV10's, and it had no search of its own for other sites or paths.", "RPBE": "Converged in the same way at its own lattice constant (+3.3%), with a cutoff of 420 eV. Its points began at r²SCAN+rVV10's, and it had no search of its own for other sites or paths.", "search": "The learned potential PET-MAD-S v1.6.0, corrected to this case's 20 r²SCAN+rVV10 points, proposed the structures. From 7 unlike places it found 1 site and traced 2 paths between sites, and 2 exchanges with one surface atom, of which DFT followed the lowest if it came within about 0.6 eV of the hops. Every energy here is DFT's, but which sites a saddle joins, and the stability of each point in other directions, rest on that corrected potential.", "left_out": "The energies have no zero-point or thermal part, and no spin–orbit coupling. The cell is neutral, and the surface has no defects but those named."}, "known_errors": ["Against 87 measured barriers on flat faces, mostly of metals, r²SCAN+rVV10's median error is 26% (0.08 eV), more often too high than too low, which misses our mark of 20%. Between cases that share an adatom or a substrate and differ by over 0.1 eV, it has the right order in 169 of 186 pairs, with a mean error of 47% of the mean difference. The measurements have errors too, and those of different laboratories sometimes differ severalfold. On the 67 that all three have, the median errors are 25% in r²SCAN+rVV10, 26% in PBEsol and 19% in RPBE.", "Against 26 measured adsorption energies of metal atoms, nearly all on metals, r²SCAN+rVV10's median error is 26% (0.53 eV; always guessing the measured median gives 15%), and it binds too strongly in 21. That misses our mark of 10%.", "A harder search from other starts, begun on another potential, was made for 24 random cases of this sort. It changed none of 31 barriers by over 0.03 eV, and 2 more had a value in only one of the searches. Rearranged structures are only met by chance, and it met one over 0.1 eV below the usual search's lowest in 1 of those cases. In one its lowest site was 1.6 eV (20%) higher.", "In 15 random cases on flat metals, two more layers with a finer k-mesh and more vacuum changed barriers by a mean of 0.01 eV (2% of their mean size) and at most 0.03 eV, and adsorption energies by a mean of 0.04 eV (1% or less of their mean size) and at most 0.14 eV. In 1 case the larger cell gave no barrier. In one more the two cells' lowest sites were unlike structures, 2.8 eV apart.", "In 11 random cases on flat metals, a wider cell changed barriers by a mean of 0.01 eV (3% of their mean size) and at most 0.07 eV, and adsorption energies by a mean of 0.04 eV (1% of their mean size) and at most 0.11 eV. In one more the two cells' lowest sites were unlike structures, 1.1 eV apart."], "meanings": "An adsorption energy is from the clean slab and the free atom, and is negative where the atom binds. A barrier for hopping is the highest saddle on the lowest route that was found from the adatom's lowest site to a copy of it, less that site's energy. A structure counts as rearranged, and not as a site, if an atom of the slab has left its place, or if the adatom lies over 2 Å below where it would touch the slab from above (by covalent radii). In an exchange the adatom takes a surface atom's place, and that atom becomes the adatom. Its barrier also counts from the lowest site.", "energies_eV": {"barrier for hopping, in the easiest direction": {"r²SCAN+rVV10": 0.284, "PBEsol": 0.305, "RPBE": 0.235}, "barrier for hopping, in any other direction": {"r²SCAN+rVV10": 1.222, "PBEsol": 1.245, "RPBE": 1.003}, "barrier for exchange with a surface atom": {"r²SCAN+rVV10": 0.285, "PBEsol": 0.317, "RPBE": 0.226}, "adsorption energy": {"r²SCAN+rVV10": -3.848, "PBEsol": -4.046, "RPBE": -2.957}}, "agreement_between_methods": ["The barrier for hopping spans 0.070 eV among these 3 methods, or 25% of their mean size.", "The adsorption energy spans 1.089 eV among these 3 methods, or 30% of their mean size.", "Of the easiest hop and exchange, the two lie within 0.02 eV in r²SCAN+rVV10, PBEsol and RPBE.", "They agree on the sign of each energy that more than one of them gives."], "rates_per_second": {"about": "At 25, 100, 250 and 400 °C, for crossing one copy of that saddle from the site that its barrier counts from, by transition-state theory with no tunnelling or recrossing. Every method takes r²SCAN+rVV10's prefactors, which treat the adatom alone, on a held slab, as a quantum harmonic oscillator. The prefactors haven't been checked against measurements, and an error of 0.1 eV in a barrier changes a rate 49-fold at 25 °C and 5.6-fold at 400 °C.", "hopping, in the easiest direction": {"prefactor": "1.5e12, 1.5e12, 1.5e12, 1.5e12 (from vibrations of 1.9, 3.0 and 3.2 THz at the site, and 3.1 and 3.7 THz across the saddle)", "r²SCAN+rVV10": "2.4e7, 2.2e8, 2.8e9, 1.1e10", "PBEsol": "1.1e7, 1.2e8, 1.8e9, 8.0e9", "RPBE": "1.6e8, 1.0e9, 8.4e9, 2.7e10", "fastest_over_slowest": "15, 8.8, 4.7, 3.3"}, "hopping, in any other direction": {"prefactor": "1.7e12, 1.7e12, 1.7e12, 1.7e12 (from vibrations of 1.9, 3.0 and 3.2 THz at the site, and 2.7 and 3.9 THz across the saddle)", "r²SCAN+rVV10": "3.7e-9, 5.2e-5, 2.8e0, 1.2e3", "PBEsol": "1.5e-9, 2.5e-5, 1.7e0, 7.9e2", "RPBE": "1.8e-5, 4.7e-2, 3.6e2, 5.1e4", "fastest_over_slowest": "1.2e4, 1.9e3, 2.1e2, 65"}, "exchange with a surface atom": {"prefactor": "1.5e12, 1.5e12, 1.5e12, 1.5e12 (assumed to be that for hopping in the easiest direction, so these rates may be tenfold off or more)", "r²SCAN+rVV10": "2.3e7, 2.2e8, 2.8e9, 1.1e10", "PBEsol": "6.7e6, 8.0e7, 1.4e9, 6.5e9", "RPBE": "2.3e8, 1.4e9, 1.0e10, 3.1e10", "fastest_over_slowest": "35, 17, 7.5, 4.8"}}, "routes_in_r²SCAN+rVV10": {"barrier for hopping, in the easiest direction": "The route runs along the close-packed rows. On the corrected potential the route has 1 move, of 2.9 Å, and advances by (-2.9, 0.0) Å.", "barrier for hopping, in any other direction": "The route runs across the close-packed rows. On the corrected potential the route has 1 move, of 4.1 Å, and advances by (0.0, -4.1) Å.", "barrier for exchange with a surface atom": "On the corrected potential the Ag atom that is pushed out ends 5.0 Å from where the adatom was, across the close-packed rows."}, "sites_and_saddles_in_r²SCAN+rVV10": {"lowest site": {"place": "a hollow of the trough", "nearest_neighbours_A": "4 Ag at 2.83, 1 Ag at 2.84", "height_over_the_clean_slab's_outermost_atom_A": 1.37, "most_displaced_atom_of_the_slab": "Ag, by 0.15 Å", "adatom's_Bader_charge_e": 0.24, "adatom's_Hirshfeld_moment_muB": 0.0, "change_in_the_work_function_eV": 0.16, "atoms_around_the_adatom_A": "Sn 0.00 0.00 0.00; Ag 1.45 2.04 -1.32; Ag -1.45 2.04 -1.32; Ag 1.45 -2.05 -1.32; Ag -1.45 -2.04 -1.32; Ag 0.00 0.00 -2.84; Ag 2.88 0.00 -2.68; Ag -2.88 0.00 -2.68"}, "saddle of the hop in the easiest direction": {"energy_over_the_lowest_site_eV": 0.284, "place": "a long bridge, in the trough", "nearest_neighbours_A": "2 Ag at 2.66, 2 Ag at 3.00", "height_over_the_clean_slab's_outermost_atom_A": 1.35, "most_displaced_atom_of_the_slab": "Ag, by 0.28 Å", "adatom's_Bader_charge_e": 0.28, "adatom's_Hirshfeld_moment_muB": 0.0, "change_in_the_work_function_eV": 0.12, "adatom's_rough_share_of_the_motion_along_the_path": 0.91, "atoms_around_the_adatom_A": "Sn 0.00 0.00 0.00; Ag 0.00 -2.32 -1.31; Ag 0.00 2.31 -1.31; Ag -1.42 0.00 -2.64; Ag 1.42 0.00 -2.64; Ag 2.85 -2.04 -1.32; Ag 2.85 2.05 -1.32; Ag -2.85 -2.04 -1.32; Ag -2.85 2.04 -1.32"}, "saddle of the hop in another direction": {"energy_over_the_lowest_site_eV": 1.222, "place": "a short bridge, on a row", "nearest_neighbours_A": "2 Ag at 2.61", "height_over_the_clean_slab's_outermost_atom_A": 2.01, "most_displaced_atom_of_the_slab": "Ag, by 0.17 Å", "adatom's_Bader_charge_e": 0.34, "adatom's_Hirshfeld_moment_muB": 0.0, "change_in_the_work_function_eV": 0.04, "adatom's_rough_share_of_the_motion_along_the_path": 0.96, "atoms_around_the_adatom_A": "Sn 0.00 0.00 0.00; Ag 1.60 0.00 -2.06; Ag -1.60 0.00 -2.06; Ag 0.00 2.01 -3.30; Ag 0.00 -2.01 -3.30; Ag 1.44 4.06 -2.00; Ag -1.44 4.06 -2.00; Ag -1.44 -4.06 -2.00; Ag 1.44 -4.06 -2.00"}, "saddle of the exchange": {"energy_over_the_lowest_site_eV": 0.285, "nearest_neighbours_A": "1 Ag at 2.70, 1 Ag at 2.77, 1 Ag at 2.79, 1 Ag at 2.96, 1 Ag at 3.06", "height_over_the_clean_slab's_outermost_atom_A": 1.11, "most_displaced_atom_of_the_slab": "Ag, by 1.08 Å, with its neighbours 1 Sn at 2.70, 1 Ag at 2.71, 1 Ag at 2.74, 1 Ag at 2.91, 1 Ag at 3.01, 1 Ag at 3.09 Å", "adatom's_Bader_charge_e": 0.24, "adatom's_Hirshfeld_moment_muB": 0.0, "change_in_the_work_function_eV": 0.11, "adatom's_rough_share_of_the_motion_along_the_path": 0.45, "atoms_around_the_adatom_A": "Sn 0.00 0.00 0.00; Ag -0.58 -2.57 -0.57; Ag -0.53 2.50 -1.07; Ag 0.96 0.42 -2.58; Ag 2.23 -1.62 -1.07; Ag -1.91 0.35 -2.36; Ag 2.34 2.38 -1.08; Ag -3.32 -1.70 -1.07"}, "end of the exchange": {"nearest_neighbours_A": "1 Ag at 2.80, 2 Ag at 2.88, 1 Ag at 2.89, 1 Ag at 2.96, 1 Ag at 3.01, 1 Ag at 3.06, 1 Ag at 3.18", "height_over_the_clean_slab's_outermost_atom_A": 0.28, "most_displaced_atom_of_the_slab": "Ag, by 2.78 Å, with its neighbours 1 Ag at 2.71, 2 Ag at 2.80, 1 Sn at 2.80, 1 Ag at 2.81 Å", "place": "in the place of the atom that it pushed out", "adatom's_Bader_charge_e": 0.23, "adatom's_Hirshfeld_moment_muB": 0.0, "change_in_the_work_function_eV": -0.01, "atoms_around_the_adatom_A": "Sn 0.00 0.00 0.00; Ag -1.46 -2.18 0.97; Ag 2.86 -0.14 -0.25; Ag 1.42 1.92 -1.61; Ag -1.48 1.90 -1.60; Ag -2.94 -0.12 -0.24; Ag 1.38 -2.17 -1.58; Ag -0.04 -0.13 -3.06; Ag -1.49 -2.20 -1.74; Ag -0.04 3.96 -0.28"}}, "clean_surface": {"work_function_eV": {"r²SCAN+rVV10": 4.19, "PBEsol": 4.29, "RPBE": 3.98}, "top_layer's_d_band_centre_from_the_Fermi_level_eV": {"r²SCAN+rVV10": {"Ag": -4.32}}}, "free_atom": {"moment_muB": {"r²SCAN+rVV10": 2.0, "PBEsol": 2.0, "RPBE": 2.0}, "has_fractional_occupations_in": ["PBEsol"]}, "run_times": ["r²SCAN+rVV10 relaxation of a bulk metal in the DFT code (1 atoms): 8 s on 8 vCPUs (AMD EPYC).", "r²SCAN+rVV10 relaxation of a clean slab (84 atoms): 518 s on 16 vCPUs (AMD EPYC).", "search for sites and paths on the learned potential PET-MAD-S v1.6.0 (85 atoms): 144 s on 8 vCPUs (Intel Xeon).", "r²SCAN+rVV10 single points that steer the search in the DFT code, 3 runs (85 atoms): 9 to 20 s each on one H100.", "search for sites and paths on the learned potential PET-MAD-S v1.6.0, corrected to the DFT points so far, 2 runs (85 atoms): 268 to 286 s each on 8 vCPUs (Intel Xeon).", "r²SCAN+rVV10 points that settle a minimum, and its search for lower states, in the DFT code, 2 runs (85 atoms): 37 to 52 s each on one H100.", "r²SCAN+rVV10 points that settle a saddle, and its search for lower states, in the DFT code, 4 runs (85 atoms): 51 to 58 s each on one H100.", "r²SCAN+rVV10 single point of a clean slab, with the search for lower states, in the DFT code (84 atoms): 584 s on 16 vCPUs (AMD EPYC).", "r²SCAN+rVV10 states of a free atom in the DFT code (1 atoms): 148 s on 8 vCPUs (AMD EPYC).", "r²SCAN+rVV10 single points for the adatom's vibrations in the DFT code, 3 runs (85 atoms): 23 to 27 s each on one H100.", "PBEsol relaxation of a bulk metal in the DFT code (1 atoms): 8 s on 8 vCPUs (AMD EPYC).", "PBEsol relaxation of a clean slab, 2 runs (84 atoms): 24 to 316 s each on 16 vCPUs (AMD EPYC).", "PBEsol single point of a clean slab, with the search for lower states, in the DFT code (84 atoms): 492 s on 16 vCPUs (AMD EPYC).", "PBEsol states of a free atom in the DFT code (1 atoms): 70 s on 8 vCPUs (AMD EPYC).", "PBEsol points that settle a minimum, and its search for lower states, in the DFT code (85 atoms): 50 s on one H100.", "PBEsol points that settle a saddle, and its search for lower states, in the DFT code, 3 runs (85 atoms): 32 to 36 s each on one H100.", "RPBE relaxation of a bulk metal in the DFT code (1 atoms): 8 s on 8 vCPUs (AMD EPYC).", "RPBE relaxation of a clean slab, 2 runs (84 atoms): 24 to 328 s each on 16 vCPUs (AMD EPYC).", "RPBE single point of a clean slab, with the search for lower states, in the DFT code (84 atoms): 362 s on 16 vCPUs (AMD EPYC).", "RPBE states of a free atom in the DFT code (1 atoms): 39 s on 8 vCPUs (AMD EPYC).", "RPBE points that settle a minimum, and its search for lower states, in the DFT code (85 atoms): 29 s on one H100.", "RPBE points that settle a saddle, and its search for lower states, in the DFT code, 3 runs (85 atoms): 30 to 32 s each on one H100."]}